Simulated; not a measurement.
{"formula": "Rb2MnFeCl6", "space_group": "Immm", "property": "refractive index and optical absorption", "method": {"name": "r²SCAN+U+rVV10 by independent particles, moved to HSE06's gap, without excitons, local fields, phonons or spin–orbit coupling", "program": "dft", "known_error": "We have no test on magnets, and in our tests on 54 other crystals with direct gaps over 1.2 eV, it missed the refractive index measured below the gap by 3% on average."}, "notes": ["In a magnet one shift for all transitions is crude, and those within an ion's own shell, which colour many such crystals, are missing.", "The onsets share the error of HSE06's gap. In our tests on 44 magnetic insulators of 3d metals, HSE06 missed the measured gap, mostly an edge of absorption, by 0.7 eV on average, and was usually too wide.", "Coordinates of k are in the reciprocal axes of the conventional cell.", "The remaining notes are on the crystal's structure and ground state.", "In our tests on five chlorides and bromides, the gap in r²SCAN with a U was up to 1.5 eV too narrow.", "r²SCAN+U+rVV10 can choose the wrong magnetic order, or give one to a crystal that really has none.", "With a U, an order of the d orbitals can distort a crystal far more than it really does."], "caution": "Some of these results are doubtful; see the notes after them.", "structure": {"cell": {"a": 7.012, "b": 7.061, "c": 9.996}, "sites": [["Rb", "4i", 0, 0, 0.2509], ["Mn", "2b", 0, 0.5, 0.5], ["Fe", "2d", 0.5, 0, 0.5], ["Cl", "4j", 0.5, 0, 0.2501], ["Cl", "8n", 0.2467, 0.2522, 0]], "relaxed_in": "r²SCAN+U+rVV10 (U = 1.7 eV on Mn and 2.5 eV on Fe)", "starting_structure": "a calculated one from the Alexandria database"}, "values": {"refractive_index_at_long_wavelengths": 1.79, "electronic_permittivity": 3.19, "refractive_index_at_589_nm": 1.82, "refractive_index_at_589_nm_by_polarisation": {"along a": 1.83, "along b": 1.82, "along c": 1.81}, "abbe_number": 33, "onset_of_direct_absorption_at_1_per_μm_eV": 4.37, "onset_above_band_gap_eV": 0.79, "onset_of_direct_absorption_at_10_per_μm_eV": 4.98, "direct_absorption_at_589_nm_per_μm": 0, "efficiency_of_an_ideal_solar_cell_0.5_μm_thick_by_direct_absorption_percent": 0.0}, "ground_state": {"method": "r²SCAN+U+rVV10", "program": "dft", "energy_above_hull_meV_per_atom": 4, "magnetic_order": "ferrimagnetic"}, "notes_on_the_results": {"notes": ["Every transition is moved up by 0.70 eV, which makes the least direct gap 3.59 eV, as in HSE06. That is also its band gap.", "The transition across r²SCAN+U+rVV10's least direct gap, at the zone-boundary point k = (0, 0, 1), is forbidden or nearly so: its Kane energy 2|p|²/m is under 0.01 eV. The first transition at that point whose mean Kane energy is 1 eV or more lies 2.81 eV higher.", "Direct absorption that is under 1 per μm, but can still matter in a thick piece, begins at the least direct gap of 3.59 eV.", "Some polarisation reaches 1 per μm at 4.11 eV, but from 4.17 to 4.35 eV none does, and only at 4.49 eV do they all. By axis, it is first reached at 4.38 eV along a, 4.49 eV along b and 4.11 eV along c. In between, the strongest absorption falls back to 0.05 per μm, at 4.27 eV.", "Up to 11 eV, the mean ε₂, smoothed by 0.1 eV, has peaks of 0.99 at 5.1 eV, 2.7 at 6.7 eV and 4.3 at 10.0 eV.", "A weaker band lies below the main absorption, and the onset at 1 per μm may be either's.", "The remaining notes are on the crystal's structure and ground state.", "The crystal's structure is within 0.1 Å of space group Fm-3m.", "The crystal's relaxation began in space group Fm-3m with 10 atoms in the primitive cell, and didn't keep that symmetry."]}, "run_times": {"this_property": ["HSE06 single point with band energies (10 atoms, 3×3×3 k-mesh, bands at 5 k-points, spin-polarised): 28 s on 16 vCPUs (Intel Xeon).", "r²SCAN+U+rVV10 single point with independent-particle optics (10 atoms, 144 k-points, 72-point k-mesh for the optics, 102 bands, k·p interpolation between the k-points, spin-polarised): 50 s on 16 vCPUs (Intel Xeon).", "r²SCAN+U+rVV10 single point with independent-particle optics (10 atoms, 144 k-points, 1 k-point for the optics, 31 empty bands, spin-polarised): 44 s on 16 vCPUs (Intel Xeon).", "Together these used 33 vCPU-minutes."]}}